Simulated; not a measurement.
{"formula": "ScZrCu", "space_group": "Fmmm", "property": "plasma frequency and Fermi velocity", "method": {"name": "r²SCAN", "program": "The DFT code and BoltzTraP2 26.3.1", "known_error": "In our tests on 28 metals, its plasma frequencies missed the measured ones by 13% in the median and were mostly too high, most of all in the magnets Fe and FeSn, at 1.7 and 2.6 times the measured."}, "notes": ["BoltzTraP2 interpolated the bands from 803 irreducible k-points. The sums over the Fermi surface are at 300 K, without spin–orbit coupling. The plasma frequency is Drude's, unscreened. All electrons are taken to have one mean free path λ, which isn't calculated. Correlations that make electrons heavier are left out."], "structure": {"cell": {"a": 5.013, "b": 8.825, "c": 10.371}, "sites": [["Sc", "8i", 0, 0, 0.1437], ["Zr", "8h", 0, 0.3319, 0], ["Cu", "8f", 0.25, 0.25, 0.25]], "relaxed_in": "r²SCAN", "starting_structure": "a calculated one from the Alexandria database"}, "values": {"plasma_frequency_eV": 2.56, "rms_fermi_velocity_1e5_m_per_s": 3.17, "resistivity_times_mean_free_path_1e-16_ohm_m2": 25.2, "lowest_plasma_frequency_eV": 2.27, "highest_plasma_frequency_eV": 2.83, "resistivity_times_mean_free_path_along_best_axis_1e-16_ohm_m2": 21.8, "resistivity_times_mean_free_path_along_worst_axis_1e-16_ohm_m2": 31.1}, "ground_state": {"method": "r²SCAN", "program": "dft", "energy_above_hull_meV_per_atom": 42, "magnetic_order": "none"}, "notes_on_the_results": {"notes": ["The plasma frequency is 2.83 eV along a, 2.55 along b and 2.27 along c, with a root mean square of 2.56. On their own k-mesh, these sums have 0.48 states per eV and atom at the Fermi level.", "The resistivity times λ is 21.8 × 10⁻¹⁶ Ω m² along a, 24.3 along b and 31.1 along c, with a harmonic mean of 25.2."]}, "run_times": {"this_property": ["r²SCAN single point with band energies (6 atoms, 8×8×8 k-mesh, bands at 125 k-points): 17 s on 4 vCPUs (AMD EPYC).", "r²SCAN single point with band energies, 4 runs (6 atoms, 8×8×8 k-mesh): from 8 s (bands at 313 k-points) to 13 s (bands at 320 k-points) on 16 vCPUs (AMD EPYC), summing to 42 s.", "BoltzTraP2, band interpolation and Boltzmann transport, 3 runs (6 atoms): from 4 s (5 bands, 125 irreducible k-points) to 6 s (6 bands, 803 irreducible k-points) on 4 vCPUs (AMD EPYC), summing to 15 s.", "Together these used 13 vCPU-minutes."]}}